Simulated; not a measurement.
{"title": "Electromigration: the electrons' wind on dissolved Hf as it jumps into a vacancy of Mo", "method": "Plane-wave PAW DFT, at 570 eV with a Fermi–Dirac smearing of 0.1 eV and no spin–orbit coupling, in a cell of 64 sites at the cold lattice. r²SCAN relaxed this named jump's ends, from shaken starts, and its path, by a nudged elastic band of five images, and searched its start and top for lower electronic states. Other routes through the crystal weren't searched here. On a spline through that band, and with no further relaxation, 9 images (half of them by symmetry) gave self-consistent Hamiltonians on 5×5×5 k-points, which the program projected on s, p and d orbitals on 2×2×2. The highest energy is that of a parabola through the top three. The wind is from our own script, and not from that program. It sets each Hamiltonian into the infinite crystal, solves for the scattered waves at the Fermi level (broadened by 0.06 eV) to all orders, fills them as a current would with one relaxation time for all, and sums their work on the atom and its yielding neighbours. Between images it interpolates the Hamiltonians by a cubic, and takes more points of that wherever the force peaks. PBEsol, RPBE and LAK take the same path, scaled to each one's own volume of the crystal, and start from the same spin state. This is a jump in the bulk, whereas atoms in a thin line mostly move along its boundaries and faces. LAK's energies aren't given.", "our tests": "From cells of 64 sites to ones of 108 or 125, r²SCAN's K changed by 1 to 11% for the own atoms of Al, Cu and Mo, by 9 µΩ·cm (over half of a value near zero) for Rh's, and by 40% for Ni in NiAl. From about 100 sites to twice as many, it changed by 7% for that jump and by 4% for one of Al in CuAl2. Twice as many images changed it by 2% or less for Mn in Cu and Nb in Al3Nb, by 3 and 12 µΩ·cm (17% and nearly all, of values near zero) for Ir in IrAl and Rh in RhSi, and by 6 to 48% for Co in Cu, Rh, Ir, W and Co2Si, whose electronic state seems to switch on the way. A band of 11 images changed it by at most 5% in five crooked jumps, and twice the broadening raised Mo's by 11%. On unrelaxed jumps in PBEsol, a rough second route through the program's own linear response gave the force at the top within about 15% in Cu and Al and 35% in Mo. The single relaxation time is untested, and matters most where electrons and holes nearly cancel.", "lab check": "This method missed its lab check. Against 14 firmly measured effective charges times resistivities, nearly all in noble or simple metals, the main method had the wrong sign in 1 (sodium, whose cold cell distorted), and erred by a factor of 1.7 on average, with a wrong sign counted as tenfold. Against 14 less certain ones it had the wrong sign in 4, and the factor was 3.3. In transition metals its sign was wrong in 3 of 4. Most measurements include the direct force, and laboratories differ severalfold. We found none for Ru, Mo, Rh, Ir, W or a compound.", "host": {"formula": "Mo", "structure": "bcc", "space group": "Im-3m (229)", "a, b and c in r²SCAN, Å": [3.151, 3.151, 3.151]}, "jump": {"sites": "from the Mo site to another", "length, Å": 2.73, "in units of a, b and c": [0.5, 0.5, 0.5]}, "result": {"about": "K is the current's work over the whole jump, divided by the jump's length, the charge e and the current density. It's negative where the atom is pushed along the electrons' flow, towards the anode, and K over the metal's resistivity is the wind's part of this jump's effective charge Z*. The field's direct force isn't in it. An element's measured Z* combines all the jumps that carry it through the crystal, and a solute's also has the flow of vacancies around it.", "the wind's coefficient K, in µΩ·cm, for a current along the jump": {"r²SCAN": 70, "PBEsol": 72, "RPBE": 72, "LAK": 68}, "K with the Fermi level 0.05 eV lower and higher, in r²SCAN": [66, 73], "direction": "As calculated, with the current along the jump, the wind pushes it against the electrons' flow in each method, and their range is 6% of their mean. K's real sign may be the opposite, since this method often had the wrong sign against the few, uncertain measurements in transition metals.", "the size of its mean force at 10 MA/cm², in r²SCAN, eV/µm": 0.07, "the highest energy over the start, with no current, eV": {"r²SCAN": 1.06, "PBEsol": 0.96, "RPBE": 0.92}, "rates": {"about": "The common logarithm of (kT/h) exp(−E/kT), per second, for this jump once the vacancy is there, with the highest energy as E. The prefactor is assumed, so it may be a power of ten or two off. In our tests, larger cells changed such barriers by up to 7%, or by up to about 2.5 powers of ten at 105 °C.", "105 °C": {"r²SCAN": -1.2, "PBEsol": 0.1, "RPBE": 0.6}, "400 °C": {"r²SCAN": 5.2, "PBEsol": 6.0, "RPBE": 6.3}}}, "along the path, in r²SCAN": {"the atom's progress along the jump at each image, Å": [0.16, 0.43, 0.73, 1.05, 1.36, 1.68, 2.0, 2.3, 2.57], "energy at each image, eV": [0.0, 0.2, 0.65, 0.98, 1.06, 0.98, 0.65, 0.2, 0.0], "K in each stretch between images, µΩ·cm": [78, 40, 74, 122, 122, 74, 40, 78], "its nearest atoms in r²SCAN, Å": {"at the start": ["3 Mo at 2.75", "3 Mo at 2.81", "1 Mo at 2.93", "3 Mo at 3.08", "3 Mo at 3.23"], "at the top": ["4 Mo at 2.73", "2 Mo at 2.74"]}, "the whole defect's resistivity, µΩ·cm per at.%": {"by our script, with Ziman's formula, along the jump": {"at the start": 8.34, "at the middle image": 10.4}, "at the start, as a mean over directions": {"by that formula": 9.0, "by the program's own solver, in r²SCAN": 7.61}}}, "series": ["The electrons' wind on dissolved Hf in conductors for wiring", "The electrons' wind on atoms that jump 2.73 Å into a vacancy of Mo"], "structures, in r²SCAN": {"crystal": {"primitive vectors, Å": [[-1.5755, 1.5755, 1.5755], [1.5755, -1.5755, 1.5755], [1.5755, 1.5755, -1.5755]], "atoms, Å": ["Mo 0 0 0"], "supercell, in primitive vectors": [[4, 0, 0], [0, 4, 0], [0, 0, 4]]}, "the jump's two sites, Å": [[0.0, 0.0, 0.0], [1.5755, 1.5755, 1.5755]], "the atom and its nearest at the start, from its first site": ["Hf 0.094 0.094 0.094", "Mo 1.622 1.624 -1.605", "Mo -1.605 1.624 1.623", "Mo 1.624 -1.604 1.624", "Mo -1.586 1.598 -1.586", "Mo -1.586 -1.587 1.597", "Mo 1.598 -1.586 -1.585", "Mo -1.595 -1.595 -1.596", "Mo 3.171 -0.004 -0.004", "Mo -0.006 3.172 -0.006", "Mo -0.004 -0.006 3.172", "Mo 0.002 -3.133 0.001", "Mo -3.134 0.001 0", "Mo 0.001 0.002 -3.134", "Mo 0.022 3.134 3.133", "Mo 3.135 3.136 0.021", "Mo 3.136 0.022 3.135"], "the atom and its nearest at the top, from its first site": ["Hf 0.788 0.788 0.788", "Mo 1.63 1.633 -1.672", "Mo -0.054 -0.057 3.248", "Mo 3.248 -0.055 -0.058", "Mo -1.672 1.631 1.634", "Mo 1.631 -1.674 1.635", "Mo -0.055 3.249 -0.06", "Mo 1.577 -1.54 -1.538", "Mo -0.002 3.116 3.113", "Mo -1.542 1.578 -1.54", "Mo -1.541 -1.542 1.577", "Mo 3.117 -0.002 3.115", "Mo 3.117 3.118 -0.001", "Mo 0.004 -3.094 0.004", "Mo -3.094 0.005 0.002", "Mo 1.571 4.669 1.572", "Mo 1.572 1.571 4.669", "Mo 0.003 0.004 -3.094", "Mo 4.67 1.571 1.574", "Mo -1.566 -1.565 -1.567", "Mo 3.141 3.141 3.143"]}, "run_times": ["r²SCAN relaxation of the perfect crystal (1 atoms): 5 s on 8 vCPUs (AMD EPYC).", "r²SCAN relaxations and nudged elastic band in the DFT code (63 atoms): 2,877 s on 16 vCPUs (AMD EPYC).", "r²SCAN single points along a jump, with their models in local orbitals, in the DFT code (63 atoms): 1,196 s on 16 vCPUs (Intel Xeon).", "PBEsol stresses of the perfect crystal, for its volume, in the DFT code (1 atoms): 10 s on 8 vCPUs (AMD EPYC).", "PBEsol single points along a jump, with their models in local orbitals, in the DFT code (63 atoms): 1,136 s on 16 vCPUs (Intel Xeon).", "RPBE stresses of the perfect crystal, for its volume, in the DFT code (1 atoms): 6 s on 8 vCPUs (AMD EPYC).", "RPBE single points along a jump, with their models in local orbitals, in the DFT code (63 atoms): 1,472 s on 16 vCPUs (Intel Xeon Platinum 8375C).", "LAK stresses of the perfect crystal, for its volume, in the DFT code (1 atoms): 7 s on 8 vCPUs (AMD EPYC).", "LAK single points along a jump, with their models in local orbitals, in the DFT code (63 atoms): 801 s on 16 vCPUs (Intel Xeon 6975P-C).", "r²SCAN residual resistivity in the DFT code (63 atoms): 137 s on 16 vCPUs (Intel Xeon 6975P-C)."]}